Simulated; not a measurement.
{"formula": "HfO2", "space_group": "P2_1/c", "property": "the band gap in LAK, TASK, mTASK or HLE17, semilocal stand-ins for a hybrid", "method": {"name": "a meta-GGA made for gaps, starting from the crystal as relaxed in r²SCAN", "program": "VASP 6.6.1", "settings": {"functional": "TASK"}, "run_in": "TASK", "in_general": "Each meta-GGA is self-consistent on the ground state's structure and magnetic order, without spin–orbit coupling. In our tests against measured gaps, mean errors for s–p semiconductors and wide-gap insulators were: TASK +0.1 and −0.5 eV, mTASK +0.4 and +0.5, LAK −0.2 and −2.4, HLE17 −0.3 and −1.7, and r²SCAN −0.6 and −2.5. All were low for oxides with empty d shells, and TASK averaged −0.7 in oxides and fluorides. VASP gives the levels, and our own scripts find the band edges. Any check in GPAW calls Libxc through a wrapper of our own for LAK and HLE17, and makes some of its PAW files afresh."}, "values": {"band_gap_in_TASK_in_eV": 5.42, "excess_of_the_least_direct_gap_over_the_band_gap_in_TASK_in_eV": 0.07}, "structure": {"cell": {"a": 5.114, "b": 5.181, "c": 5.296, "beta": 99.49}, "sites": [["Hf", "4e", 0.2238, 0.0419, 0.2919], ["O", "4e", 0.0521, 0.7424, 0.5214], ["O", "4e", 0.4302, 0.1665, 0.6558]], "relaxed_in": "r²SCAN", "starting_structure": "a measured one from the Crystallography Open Database"}, "notes_on_the_results": {"notes": ["Band gap in TASK, by VASP, on the structure that r²SCAN gave: 5.42 eV, indirect, from Γ to the zone-boundary point k = (0.5, 0, 0). The least direct gap is 5.49 eV, at a point near k = (0.46, 0, 0.13). Here k is in the reciprocal axes of the conventional cell.", "Band gap in r²SCAN itself, by our DFT code in the ground state: 4.59 eV, indirect, from Γ to the zone-boundary point k = (0.5, 0, 0)."]}, "run_times": {"this_calculation": ["VASP, TASK ground state and band-edge search (12 atoms, 72 k-points): 2.7 min on 16 vCPUs (Intel Xeon)."]}}